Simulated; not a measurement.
{"formula": "La4YN5", "space_group": "I4", "property": "Seebeck coefficient against doping and temperature", "of": {"carriers": "holes"}, "method": {"name": "Boltzmann equation at a constant relaxation time, on HSE06's bands with spin–orbit coupling", "program": "The DFT code and BoltzTraP2 26.3.1", "known_error": "In our tests on 16 doped crystals with gaps under 1 eV in r²SCAN, it missed 66 measured coefficients by 20 μV/K in the median, and nine in ten by under 70. Our tests had bands that were fitted to HSE06's levels at fewer k-points."}, "notes": ["Each mass is that of one parabolic band with as many holes and the same conductivity or Seebeck coefficient. Those are of the holes alone, and count the undoped crystal's own among them.", "The values without an axis are for grains of all orientations side by side.", "While one sign of carrier conducts, the coefficient depends on how the relaxation time changes with energy, and not on its length. The second set of values has scattering in proportion to the density of states, which in doped crystals missed measurements by more, nearly always falling short, and sometimes had the wrong sign.", "Doping only moves the Fermi level in the static crystal's bands, which is crude at 10²¹ per cm³. Phonon drag and polarons are left out, and whether the crystal can be so doped or so heated isn't calculated."], "caution": "Some of these results are doubtful; see the notes after them.", "structure": {"cell": {"a": 8.135, "c": 5.432}, "sites": [["La", "8c", 0.1026, 0.2982, 0], ["Y", "2a", 0, 0, 0.4945], ["N", "2a", 0, 0, 0.0728], ["N", "8c", 0.0954, 0.2893, 0.5419]], "relaxed_in": "r²SCAN", "starting_structure": "a calculated one from the Alexandria database"}, "values": {"net_doping_per_cm3": [1e+18, 1e+19, 1e+20, 1e+21], "seebeck_coefficient_microvolt_per_K": {"300 K": [517, 330, 182, 63], "600 K": [666, 469, 280, 119], "900 K": [514, 534, 342, 166]}, "seebeck_coefficient_with_scattering_by_density_of_states_microvolt_per_K": {"300 K": [385, 194, 58, 28], "600 K": [530, 336, 159, 52], "900 K": [-204, 396, 231, 81]}, "seebeck_coefficient_by_axis_microvolt_per_K": {"a": {"300 K": [491, 303, 159, 57], "600 K": [642, 446, 260, 110], "900 K": [403, 515, 325, 154]}, "c": {"300 K": [622, 427, 234, 70], "600 K": [708, 510, 312, 131], "900 K": [708, 562, 365, 180]}}, "conductivity_over_relaxation_time_1e18_per_ohm_m_s": {"300 K": [0.049, 0.48, 4.3, 32], "600 K": [0.037, 0.37, 3.5, 29], "900 K": [0.037, 0.3, 2.9, 25]}, "conductivity_over_relaxation_time_by_axis_1e18_per_ohm_m_s": {"a": {"300 K": [0.058, 0.56, 4.4, 26], "600 K": [0.036, 0.35, 3.3, 24], "900 K": [0.035, 0.26, 2.5, 20]}, "c": {"300 K": [0.029, 0.31, 3.9, 43], "600 K": [0.039, 0.39, 4.0, 39], "900 K": [0.04, 0.37, 3.7, 34]}}, "undoped_seebeck_coefficient_microvolt_per_K": {"600 K": -322, "900 K": -252}, "undoped_seebeck_coefficient_with_scattering_by_density_of_states_microvolt_per_K": {"600 K": -750, "900 K": -533}, "undoped_seebeck_coefficient_by_axis_microvolt_per_K": {"a": {"600 K": -463, "900 K": -367}, "c": {"600 K": 440, "900 K": 335}}, "undoped_conductivity_over_relaxation_time_1e18_per_ohm_m_s": {"600 K": 0.00074, "900 K": 0.03}, "undoped_conductivity_over_relaxation_time_by_axis_1e18_per_ohm_m_s": {"a": {"600 K": 0.00093, "900 K": 0.037}, "c": {"600 K": 0.00034, "900 K": 0.015}}, "undoped_carriers_of_each_sign_per_cm3": {"600 K": 5800000000000000.0, "900 K": 2.6e+17}, "fermi_level_below_the_valence_band_top_eV": {"300 K": [-0.07, -0.01, 0.06, 0.19], "600 K": [-0.24, -0.12, 0.0, 0.17], "900 K": [-0.44, -0.26, -0.08, 0.13]}, "conductivity_mass_in_electron_masses": {"300 K": [0.58, 0.59, 0.66, 0.88], "600 K": [0.76, 0.77, 0.8, 0.98], "900 K": [0.95, 0.95, 0.97, 1.1]}, "seebeck_mass_in_electron_masses": {"300 K": [1.2, 1.3, 1.8, 2.1], "600 K": [1.9, 1.9, 2.0, 2.2], "900 K": [2.2, 2.2, 2.2, 2.4]}, "highest_power_factor_over_relaxation_time_1e10_W_per_m_K2_s": {"300 K": 17, "600 K": 42, "900 K": 68}, "doping_at_that_power_factor_per_cm3": {"300 K": 3e+20, "600 K": 6e+20, "900 K": 1e+21}, "seebeck_coefficient_at_that_power_factor_microvolt_per_K": {"300 K": 120, "600 K": 150, "900 K": 166}, "gap_of_these_bands_eV": 0.92}, "ground_state": {"method": "r²SCAN", "program": "dft", "energy_above_hull_meV_per_atom": 31, "magnetic_order": "none"}, "notes_on_the_results": {"notes": ["HSE06's levels were calculated at every k-point. A rough fit to them, from r²SCAN's bands, served only to choose the first of those k-points.", "The bands have a gap of 0.92 eV, against a gap of 0.46 eV in r²SCAN with spin–orbit coupling. HSE06 places f bands only roughly, so these results would be unreliable if the narrow f bands of La lay near a band edge, which this calculation doesn't tell.", "Within 0.3 eV of their top, the valence bands have maxima at the zone-boundary point k = (1, 0, 0) (one valley), at the zone-boundary point k = (1, 0, 0) (one valley, 0.05 eV lower), at a point near k = (0.31, 0.29, 0) (4 valleys, in one spin–orbit branch, 0.07 eV lower), at a point near k = (0.44, 0.27, 0) (4 valleys, in one spin–orbit branch, 0.13 eV lower) and further off at other points. Here k is in the reciprocal axes of the conventional cell. Valleys with a barrier of under 15 meV between them count as one. Where the coupling parts the spins, a valley that is named for a point may lie beside it. Where two bands cross, the interpolation can make the crossing look like a valley.", "The sums count the calculated bands' states within 1.2 eV of the band edges, with BoltzTraP2's limit on the Fermi function's argument (fd._FD_XMAX) set to 60. For the second set, our script finds the mean squared velocity at each energy in bins of 0.005 meV, on up to eight randomly shifted k-meshes.", "BoltzTraP2 interpolated the bands from 228 k-points that symmetry leaves distinct, and misses further points near the edges by about 1 meV. As a check, the sums were repeated with those further points in the interpolation, with other random shifts. That changes the given tables of Seebeck coefficients and conductivities by 1% or less, with a coefficient's size taken as at least 86 μV/K and at most 500.", "The undoped crystal's own electrons and holes change the coefficient by 10 μV/K or more up to 10¹⁸ per cm³ at 900 K, and the second set's often at heavier doping and lower temperature too. Those values hang on the gap, and on giving electrons and holes the same relaxation time.", "The undoped values hang on the gap, and the coefficient above all on the assumption that electrons and holes have the same relaxation time. At 600 K they hold only for a perfect crystal, since a real one's defects can outnumber so few carriers. At 300 K so few carriers cross the gap that they aren't given.", "The highest power factor is sought among the dopings of 10¹⁷ to 10²¹ per cm³ that give the coefficient the carriers' own sign, and leave the Fermi level within 0.5 eV of the gap. At 900 K it is still rising at one of those limits.", "The remaining notes are on the crystal's structure and ground state.", "At its size, the gap in r²SCAN is typically 20 to 40% too narrow, by our tests, and can be under half the real one."]}, "run_times": {"this_property": ["r²SCAN+SOC single point with band energies, 6 runs (10 atoms, 96 k-points): from 12 s (bands at 3 k-points) to 64 s (bands at 132 k-points) on 16 vCPUs, summing to 3.1 min.", "Gaussian-process model of a hybrid's correction to the bands, 4 runs: 2 to 3 s each on 4 vCPUs (Intel Xeon), summing to 11 s.", "HSE06+SOC single point with band energies, 3 runs (10 atoms, 45 k-points, light settings): from 82 s (bands at 12 k-points) to 3.1 min (bands at 18 k-points) on 16 vCPUs (Intel Xeon), summing to 7.0 min.", "HSE06+SOC single point with band energies, 3 runs (10 atoms, 45 k-points, light settings): from 2.2 min (bands at 8 k-points) to 39 min (bands at 143 k-points) on 16 vCPUs (Intel Xeon), summing to 69 min.", "BoltzTraP2, band interpolation and Boltzmann transport, 2 runs (10 atoms, 20 bands): 23 s (256 irreducible k-points) and 25 s (228 irreducible k-points) on 4 vCPUs (AMD EPYC).", "BoltzTraP2, band interpolation and search for valleys (10 atoms, 20 bands, 228 irreducible k-points): 4 s on 4 vCPUs (AMD EPYC).", "Together these used 21 vCPU-hours."]}}